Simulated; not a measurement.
{"formula": "Si3N4", "space_group": "Fd-3m", "property": "point defect", "of": {"defect": "interstitial H"}, "method": {"name": "HSE06 supercell at one k-point, with the atoms held where r²SCAN left them after a search in PBEsol, and corrected for its size", "program": "VASP 6.6.1, with our DFT code for the band gap and the permittivities, and pydefect 0.10.1 for the correction", "known_error": "Hydrogen's levels were 0.09 eV from measured ones on average in eight semiconductors, though in wide gaps it came out deep where a shallow state is also seen."}, "notes": ["Charges from +1 to −1 were calculated, in a supercell of 84 atoms whose images lie 9.5 Å apart. There, at one mean-value k-point, away from Γ, VASP relaxed eleven defect structures with PBEsol, and then, with r²SCAN, the best at each charge that the defect held. A relaxation stops, often at its first step in the second functional, once it is predicted to gain under 4 meV more in the first or 8 meV in the second, and that gain is counted. One that runs out of steps may have up to 50 meV left. The size correction (after Kumagai and Oba) uses a static permittivity of 12.0.", "Only its likeliest places were calculated, so a lower one may have been missed. Only the nearest neighbours are listed, so longer bonds may be left out.", "The remaining notes are on the crystal's structure and ground state.", "The gap in r²SCAN is typically 20 to 30% too narrow, by our tests."], "caution": "Some of these results are doubtful; see the notes after them.", "values": {"host_band_gap_eV": 4.75, "stable_charges": [1, -1], "transition_levels": [{"charges": "+1/-1", "above_valence_band_eV": 2.95, "below_conduction_band_eV": 1.8}]}, "structure": {"origin_choice": 2, "cell": {"a": 7.73}, "sites": [["Si", "8a", 0.125, 0.125, 0.125], ["Si", "16d", 0.5, 0.5, 0.5], ["N", "32e", 0.2574, 0.2574, 0.2574]], "relaxed_in": "r²SCAN", "starting_structure": "a calculated one from the Open Quantum Materials Database"}, "ground_state": {"method": "r²SCAN", "program": "our DFT code", "energy_above_hull_meV_per_atom": 161, "magnetic_order": "none"}, "notes_on_the_results": {"notes": ["VASP then ran HSE06 on four of the defect's structures and on the perfect cell, with the atoms held. Those are the states that were stable in r²SCAN or might become so, and the hybrid hasn't tested any other charge. The valence-band top is the perfect cell's highest level, moved by r²SCAN's step from its k-point to the true top, and the gap of 4.8 eV is HSE06's by our DFT code.", "As the Fermi level rises through the gap, the defect's charge goes from +1 to −1. (+1/−1) lies 2.95 eV above the valence-band top and 1.80 eV below the conduction-band bottom. It takes more than one electron at once (negative U), and there the charge 0 lies 1.08 eV higher.", "Counting from the valence-band top, the study from r²SCAN's energies, in the same gap, has (+1/−1) at 2.99 eV.", "At a charge of +1, it has 1 N at 1.06 Å. At a charge of −1, it has 2 Si at 1.52 Å.", "HSE06 often makes so wide a gap too narrow, by a few tenths of an eV or, in the widest, by over 2 eV, so levels may lie further from one edge or both than is given, and one just inside the true gap may be missed.", "The remaining notes are on the crystal's structure and ground state.", "The crystal lies 161 meV per atom above another structure of this formula, a measured one (COD 2102550) in space group P6_3/m."]}, "run_times": {"this_property": ["Our DFT code, r²SCAN single point (14 atoms, 5×5×5 k-mesh): 6 s on 4 vCPUs (AMD EPYC).", "Our DFT code, HSE06 single point with band energies (14 atoms, 4×4×4 k-mesh, bands at 1 k-point): 15 s on 16 vCPUs (AMD EPYC).", "Our DFT code, r²SCAN single point with band energies (14 atoms, 6×6×6 k-mesh, bands at 4 k-points): 5 s on 4 vCPUs (AMD EPYC).", "Our DFT code, r²SCAN DFPT Γ-point phonons, permittivity and Born charges with their ground state (14 atoms, 5×5×5 k-mesh, further k-points of its own for the field's response): 12 s on 16 vCPUs (AMD EPYC).", "pydefect, finite-size charge corrections, 18 runs: 2 to 4 s each on 4 vCPUs, summing to 44 s.", "Its runs, timed or not, include those on the perfect crystal, and the semilocal search for the defect's structures."]}}